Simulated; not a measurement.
{"material": "Pm-3m VIr₃(111) on P6/mmm ThIr₅(0001)", "family": "joints between two conductors", "design": {"substrate": "ThIr5", "film": "VIr3", "fit": 1}, "method": "One abrupt interface between two stoichiometric slabs in vacuum, at 0 K, with the film strained to the substrate. Indices are on the axes of each space group's standard setting. Each crystal was relaxed beforehand in r²SCAN+rVV10 in VASP. The learned potential PET-MAD ranked its faces and endings, and with D3 chose the arrangement, and but for magnetic metals and some other magnets set the film's thinning and inner displacements and each slab's far face, which DFT holds as they are. r²SCAN+rVV10 in our DFT code (PAW, 480 eV, dipole correction) relaxed up to 6 Å on each side of the interface, and the same atoms of each slab alone, for up to three pairs of endings. The values are those of the pair with the highest work of separation less the cost of its two cuts, which is the potential's less what the bare slabs gain in DFT.", "check_against_measurements": {"summary": "The works were compared with published values for 30 pairs. The 6 pairs of solid elements, whose values rest on estimated surface energies, were 0.27 J/m² off (root mean square), but the 24 of a metal on a carbide, nitride or boride, mostly measured as liquid drops and then raised by 28% (the median by which the solid metals' calculated surface energies exceed their liquids' measured surface tensions), were 1.3 J/m² too high on average, and their differences hardly beat predicting none (1.15 against 1.26 J/m²). The work functions of 41 faces, nearly all of elements, were 0.31 eV off, and 0.11 eV too low on average. Works between other compounds, and the distance, are unchecked. About a fifth of the library was added after this comparison: most of its magnets, ordered alloys and semimetals, every crystal of over 24 atoms, and those with Pr, Nd or a noble gas.", "properties": {"work of separation": {"bar": "missed, with an error in a change of 1.18 J/m², against a bar of 0.45 and 1.44 for predicting no change", "least_change_taken_as_resolved": "1.45 J/m²"}, "contact potential": {"bar": "missed, with an error in a change of 0.41 eV, against a bar of 0.30 and 0.82 for predicting no change", "least_change_taken_as_resolved": "0.45 eV"}}}, "warnings": ["Nothing tests how far the two crystals would react in time, or whether this interface could be grown. Other faces, endings or oxygen contents can give very different values."], "substrate": {"formula": "ThIr5", "space_group": "P6/mmm", "lattice_lengths_A": [5.281, 5.281, 4.333], "face": "(0001)", "cells_in_the_ending": 1, "outer_planes_before_relaxing": "Ir₃, ThIr₂ at 2.2 Å", "on_the_relaxed_bare_face": "each element's outermost atom lies at a depth of 0.0 Å for Ir and 1.9 Å for Th", "bare_work_function_eV": 5.47}, "film": {"formula": "VIr3", "space_group": "Pm-3m", "lattice_lengths_A": [3.8, 3.8, 3.8], "face": "(111)", "cells_in_the_ending": 1, "outer_planes_before_relaxing": "VIr₃, VIr₃ at 2.2 Å", "on_the_relaxed_bare_face": "each element's outermost atom lies at a depth of 0.0 Å for Ir and 0.1 Å for V", "note": "The lattice lengths are the unstrained crystal's, and the bare levels the strained film's.", "bare_work_function_eV": 5.54}, "fit": "1 cell of VIr₃(111) on 1 of ThIr₅(0001), with [1-10] along [11-20], in 24.2 Å² and 42 atoms; the film is strained by −1.7% and −1.7% in the plane and +0.7% along its normal", "values": {"work_of_separation_J_per_m2": 5.63, "shortest_distance_across_A": 2.65, "contact_potential_eV": 0.07}, "standard_errors": {}, "definitions": {"work_of_separation_J_per_m2": "The energy to part the interface into two relaxed slabs, with the film still strained.", "shortest_distance_across_A": "The shortest distance between an atom of the substrate and one of the film.", "contact_potential_eV": "The film's work function less the substrate's, on the bare faces that join."}, "search": ["the learned potential PET-MAD, with D3's dispersion, relaxed 32 placings of 2 pairs of endings, and has a work of separation of 5.85 J/m² for this one", "ThIr₅ ends, before relaxing and in one cell of its face, in Ir₃, ThIr₂ at 2.2 Å", "VIr₃ ends, before relaxing and in one cell of its face, in VIr₃, VIr₃ at 2.2 Å"], "other_endings": ["in the same DFT with ThIr₅ ending in ThIr₂, Ir₃ at 2.2 Å, which ranks 0.61 J/m² behind: contact potential +0.84 eV and work of separation 5.07 J/m², with a bare work function of 4.70 eV for ThIr₅ and V–Ir nearest across (its joined cell's furthest atom, of Th, moved 0.51 Å; less sure, for a slab that may have changed form)"], "bonding": "shortest distance across 2.65 Å (Ir–Ir, the film's atom first); contacts within 1.17 times their covalent radii and 0.7 Å of both atoms' shortest: Ir–Ir 24.8 per nm² at 2.65–2.68 Å, V–Ir 12.4 per nm² at 2.69–2.71 Å", "structure": {"cell_A": [[5.281, 0.0, 0.0], [-2.641, 4.574, 0.0], [0.0, 0.0, 38.4]], "symbols": "Th Ir Ir Ir Ir Ir Th Ir Ir Ir Ir Ir Th Ir Ir Ir Ir Ir V Ir Ir Ir V Ir Ir Ir V Ir Ir Ir V Ir Ir Ir V Ir Ir Ir V Ir Ir Ir", "substrate_atoms": 18, "positions_from_the_learned_potential_A": [[-2.63, 4.57, 7.59], [0.06, 2.67, 7.21], [2.7, 1.91, 7.21], [-1.18, 2.1, 9.48], [-0.16, 4.57, 9.32], [1.46, 2.47, 9.48], [-2.62, 4.56, 11.83], [0.02, 3.12, 11.54], [2.65, 1.45, 11.55], [-1.2, 2.11, 13.71], [-0.19, 4.57, 13.81], [1.44, 2.46, 13.71], [-2.61, 4.57, 15.93], [0.04, 2.99, 15.92], [2.66, 1.58, 15.9], [-1.28, 2.27, 18.07], [0.02, 4.57, 18.03], [1.36, 2.29, 18.08], [-2.61, 4.56, 31.13], [3.97, 2.26, 31.19], [1.38, 2.26, 31.19], [2.67, 0.02, 31.19], [2.67, 1.51, 29.13], [1.35, 3.8, 29.03], [-1.29, 3.8, 29.03], [0.03, 1.52, 29.03], [0.04, 3.04, 26.77], [1.35, 0.75, 26.83], [3.99, 0.75, 26.83], [2.67, 3.04, 26.83], [-2.61, 4.56, 24.65], [-1.29, 2.28, 24.63], [1.35, 2.27, 24.63], [0.03, 4.56, 24.63], [2.68, 1.51, 22.28], [1.36, 3.8, 22.43], [-1.29, 3.81, 22.44], [0.03, 1.51, 22.42], [0.03, 3.05, 20.23], [1.35, 0.75, 20.22], [4.0, 0.74, 20.21], [2.68, 3.05, 20.23]], "relaxed_positions_A": [[-2.63, 4.57, 7.59], [0.06, 2.67, 7.21], [2.7, 1.91, 7.21], [-1.18, 2.1, 9.48], [-0.16, 4.57, 9.32], [1.46, 2.47, 9.48], [-2.62, 4.56, 11.83], [0.02, 3.12, 11.54], [2.65, 1.45, 11.55], [-1.27, 2.24, 13.72], [-0.03, 4.57, 13.82], [1.37, 2.32, 13.73], [-2.62, 4.57, 15.99], [0.04, 2.99, 15.93], [2.67, 1.57, 15.91], [-1.3, 2.28, 18.06], [0.01, 4.56, 18.03], [1.36, 2.29, 18.07], [-2.62, 4.57, 31.15], [3.96, 2.27, 31.21], [1.36, 2.27, 31.21], [2.66, 0.03, 31.21], [2.65, 1.52, 29.16], [1.33, 3.81, 29.06], [-1.3, 3.81, 29.06], [0.02, 1.53, 29.06], [0.02, 3.05, 26.8], [1.34, 0.76, 26.85], [3.98, 0.76, 26.85], [2.66, 3.05, 26.85], [-2.62, 4.57, 24.67], [-1.3, 2.29, 24.64], [1.34, 2.29, 24.64], [0.02, 4.57, 24.65], [2.66, 1.52, 22.3], [1.34, 3.81, 22.45], [-1.3, 3.81, 22.44], [0.01, 1.53, 22.44], [0.02, 3.06, 20.27], [1.33, 0.76, 20.23], [3.98, 0.76, 20.23], [2.66, 3.05, 20.24]], "largest_force_eV_per_A": 0.058}, "run_times": ["structure search with the learned potential PET-MAD and D3 (42 atoms): 172 s on 16 vCPUs (AMD EPYC).", "r²SCAN+rVV10 relaxation of a slab in our DFT code, 5 runs (18 to 42 atoms): 59 to 648 s each on 16 vCPUs (AMD EPYC, Intel Xeon).", "r²SCAN+rVV10 single point of a slab in our DFT code, 5 runs (18 to 42 atoms): 20 to 306 s each on 16 vCPUs (AMD EPYC, Intel Xeon)."]}